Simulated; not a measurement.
{"formula": "Ba4Pt", "space_group": "Pm-3m", "property": "plasma frequency and Fermi velocity", "method": {"name": "r²SCAN", "program": "The DFT code and BoltzTraP2 26.3.1", "known_error": "In our tests on 28 metals, its plasma frequencies missed the measured ones by 13% in the median and were mostly too high, most of all in the magnets Fe and FeSn, at 1.7 and 2.6 times the measured."}, "notes": ["BoltzTraP2 interpolated the bands from 231 irreducible k-points. The sums over the Fermi surface are at 300 K, without spin–orbit coupling. The plasma frequency is Drude's, unscreened. All electrons are taken to have one mean free path λ, which isn't calculated. Correlations that make electrons heavier are left out."], "structure": {"cell": {"a": 6.376}, "sites": [["Ba", "1a", 0, 0, 0], ["Ba", "3c", 0, 0.5, 0.5], ["Pt", "1b", 0.5, 0.5, 0.5]], "relaxed_in": "r²SCAN", "starting_structure": "a calculated one from the Alexandria database"}, "values": {"plasma_frequency_eV": 2.56, "rms_fermi_velocity_1e5_m_per_s": 3.87, "resistivity_times_mean_free_path_1e-16_ohm_m2": 30.6}, "ground_state": {"method": "r²SCAN", "program": "dft", "energy_above_hull_meV_per_atom": 44, "magnetic_order": "none"}, "notes_on_the_results": {"notes": ["On their own k-mesh, these sums have 0.87 states per eV and atom at the Fermi level.", "The remaining notes are on the crystal's structure and ground state.", "Another structure of this formula, one from OQMD in space group P2/m, lies 44 meV per atom below the crystal."]}, "run_times": {"this_property": ["r²SCAN single point with band energies, 3 runs (5 atoms, 256 k-points): from 5 s (bands at 20 k-points) to 12 s (bands at 44 k-points) on 4 vCPUs, summing to 28 s.", "r²SCAN single point with band energies, 4 runs (5 atoms, 256 k-points): from 5 s (bands at 231 k-points) to 13 s (bands at 320 k-points) on 16 vCPUs, summing to 34 s.", "BoltzTraP2, band interpolation and Boltzmann transport, 4 runs (5 atoms, 4 bands): from 2 s (20 irreducible k-points) to 3 s (231 irreducible k-points) on 4 vCPUs (AMD EPYC), summing to 10 s.", "Together these used 12 vCPU-minutes."]}}